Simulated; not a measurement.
{"material": "HfO2 with La on 3.12% of the cation sites and Ta on 3.12% of the cation sites, stress-free", "series": ["Fluorite oxides with 1 La on cation sites and 1 Ta on cation sites, in a cell of 32 formula units, stress-free: the host changes", "HfO2 with 1 X on cation sites and 1 Ta on cation sites, in a cell of 32 formula units, stress-free: the element X changes", "HfO2 with 1 La on cation sites and 1 X on cation sites, in a cell of 32 formula units, stress-free: the element X changes", "HfO2 with n La on cation sites and n Ta on cation sites, in a cell of 32 formula units, stress-free: the number n changes"], "method": "Plane-wave PAW DFT in our DFT code, with static nuclei, in a neutral periodic cell of 32 formula units, Hf30LaTaO64. Structures were searched with the learned potential PET-MAD, which also proposed the steps, and relaxed on r²SCAN+rVV10's forces at the k-point (¼, ¼, ¼). Values in r²SCAN, PBEsol and LDA are each relaxed again in that functional, on its own lattice, and HSE06's are single points on the r²SCAN+rVV10 structures. Energies, gaps and charges are taken on four k-points that include Γ, after a search for lower electronic states, which also tries spin in the main method, and in the others if the gap is narrow. A gap is between the last filled and the first empty level there, a defect's included. The smooth cutoff is centred at 570 eV, or 510 eV in HSE06. The cell's edges are free and its angles held. The polar phase's long axis is a, its polar and spacer layers alternate along b, and its polar axis is c. Space groups are those of the pure oxides. The starting state was tested for a plateau by relaxing its atoms further, towards 0.001 eV/Å, and then its cell if they moved, and any fall of over 0.5 meV per formula unit was kept. The reversed states and any minimum on a route weren't tested so. The cations are in one fixed quasi-random arrangement. Coordinations are Hoppe's effective ones, with their weighted bond lengths. The dopants' and vacancies' sites aren't searched again in the reversed state, so it can differ in energy. Uniform reversal is a climbing elastic band on which the rows of anions along c are held in step, as is the ions' net shift along a and b. The atoms are otherwise free. A barrier is its top over the starting state. That top wasn't tested for a second unstable direction, so a lower way may lie beside it. The polarisation is half the charge that a reversal moves along c, by Berry phases. Those phases, and the images' and the reversed state's energies, are at (¼, ¼, ¼). The steepest slope is the field along c at which the band's own path would run downhill throughout. Nothing is relaxed in a field, so it only estimates the intrinsic coercive field. Real films switch by nuclei and moving walls, at lower fields. The free path holds no atoms, and its barrier depends on the cell's size. It was searched with PET-MAD, on which its way between the saddles rests. The other methods have only the saddle that is highest in the main one.", "known_errors": ["The checks against measurements give mean differences, for r²SCAN+rVV10 unless another method is named. Our marks were set beforehand. A value's is in brackets, and changes between compositions or stresses have to be within 50% of their size, with 80% going the right way.", "The polarisation by the tetragonal route, against spontaneous ones inferred from Y-doped HfO2 films: 12% off on 3 values (mark 20%). This met our marks.", "That polarisation, against √3 times the remanent one of (111) HfO2 films with Ce, Y or Zr: 2.1 times as large on 5 values (mark 20%); the changes are 46% off; 2 of 2 go the right way. This missed our marks. A remanent value counts only the part of a film that is polar and switches.", "The steepest slope of a uniform reversal's energy against its polarisation, on the route where it's least, against the coercive fields along c of (111) HfO2 films with Ce, Y or Zr: 7.7 times as large on 5 values (mark 50%). This missed our marks. Films switch by nuclei and moving walls.", "Barriers have no measured values. Other dopants weren't checked, nor the effects of vacancies or strain.", "VASP's r²SCAN+rVV10 differs by 4% on 22 barriers (of 74 meV per formula unit on average).", "In undoped crystals, on 24 barriers (of 106 meV per formula unit on average), the differences from the RPA are 5% for r²SCAN+rVV10, 7% for r²SCAN, 5% for PBEsol, 9% for LDA and 12% for HSE06.", "The free path is searched twice, the second time harder, and the lower sound one is kept. ", "Our DFT code warns that the Berry phases' mesh is coarse, but 2×2×4 k-points changed 15 polarisations by 0.3% at most.", "Another quasi-random arrangement of the dopants changed 48 uniform barriers by 11% on average, and 37 meV per formula unit at most."], "starting_state": {"r²SCAN+rVV10": {"a_b_c_A": [5.245, 5.037, 5.061], "volume_per_cation_site_A3": 33.43, "by_element": {"La": {"coordination": 6.8, "bond_A": 2.36, "bader_charge_e": 2.15}, "Hf": {"coordination": 6.7, "bond_A": 2.132, "bader_charge_e": 2.73}, "Ta": {"coordination": 6.6, "bond_A": 2.048, "bader_charge_e": 3.04}, "O": {"coordination": 3.4, "bond_A": 2.13, "bader_charge_e": -1.36}}, "mean_anion_shifts_from_fluorite_A": {"tetragonal_along_a": 0.352, "polar_along_c": 0.285, "antipolar_along_c": 0.284}}, "gap_eV": {"r²SCAN+rVV10": 4.16, "HSE06": 5.31}}, "uniform_reversal": {"by the tetragonal structure": {"motion": "The threefold oxygens go back through their fluorite sites, and the same layers end polar.", "barrier_meV_per_formula_unit": {"r²SCAN+rVV10": 76.5, "r²SCAN": 75.1, "PBEsol": 70.8, "LDA": 69.9, "HSE06": 71.2}, "polarisation_uC_per_cm2": {"r²SCAN+rVV10": 53.2, "r²SCAN": 51.0, "PBEsol": 53.4, "LDA": 55.9}, "steepest_slope_as_a_field_there_and_back_MV_per_cm": {"r²SCAN+rVV10": [17.3, 17.2], "r²SCAN": [17.1, 16.5], "PBEsol": [17.2, 16.8], "LDA": [17.0, 17.1]}, "reversed_state's_energy_meV_per_formula_unit": {"r²SCAN+rVV10": -3.8, "r²SCAN": -3.6, "PBEsol": -3.4, "LDA": -3.6}, "r²SCAN+rVV10": {"band": "It began as a straight one by the undistorted tetragonal structure, since a band by way of the relaxed tetragonal minimum was higher.", "anions'_mean_travel_against_the_cations_A": 0.57, "effective_charge_of_an_anion_over_that_travel_e": -1.95, "images": {"charge_switched_uC_per_cm2": [0.0, 7.0, 13.9, 21.0, 28.7, 36.1, 52.4, 67.6, 77.0, 85.3, 92.5, 99.4, 106.4], "energy_meV_per_formula_unit": [0.0, 8.6, 29.8, 54.7, 72.2, 76.5, 72.4, 74.0, 69.3, 51.5, 26.4, 4.9, -3.8], "largest_force_left_eV_per_A": 0.03}}, "top": {"r²SCAN+rVV10": {"a_b_c_A": [5.22, 5.068, 5.066], "volume_per_cation_site_A3": 33.5, "by_element": {"La": {"coordination": 7.7, "bond_A": 2.389, "bader_charge_e": 2.15}, "Hf": {"coordination": 6.3, "bond_A": 2.127, "bader_charge_e": 2.74}, "Ta": {"coordination": 5.0, "bond_A": 1.976, "bader_charge_e": 3.02}, "O": {"bond_A": 2.125, "bader_charge_e": -1.36}}, "mean_anion_shifts_from_fluorite_A": {"tetragonal_along_a": 0.289, "polar_along_c": 0.082, "antipolar_along_c": 0.053}}, "gap_eV": {"r²SCAN+rVV10": 4.39, "HSE06": 5.55}}}, "with the layers changing roles": {"motion": "The spacer layers turn polar as the polar ones turn into spacers. Halfway is the Pbcn structure, or the tetragonal one where the antipolar shift vanishes.", "barrier_meV_per_formula_unit": {"r²SCAN+rVV10": 79.0, "r²SCAN": 52.8, "PBEsol": 77.0, "LDA": 120.6, "HSE06": 40.9}, "HSE06_along_the_band": {"about": "The r²SCAN+rVV10 top is image 8, where the start is 0. HSE06 was run on each inner image whose r²SCAN+rVV10 energy over the start is positive and exceeds 80% of HSE06's at that top, and its highest counts as its top. Its own path wasn't relaxed.", "energy_by_image_meV_per_formula_unit": {"2": 26.2, "3": 35.3, "4": 30.1, "5": 7.3, "6": -11.1, "7": 10.7, "8": 36.9, "9": 40.9, "10": 28.6}}, "another_way": "In r²SCAN+rVV10 this band keeps an antipolar shift halfway, as the Pbcn structure does. A second band to the same state, begun by the tetragonal structure, has a barrier of 76.8 meV per formula unit. So this route's other values aren't for the lowest way to that state.", "polarisation_uC_per_cm2": {"r²SCAN+rVV10": 53.2, "r²SCAN": 51.0, "PBEsol": 53.4, "LDA": 55.9}, "steepest_slope_as_a_field_there_and_back_MV_per_cm": {"r²SCAN+rVV10": [14.4, 15.5], "r²SCAN": [16.4, 13.9], "PBEsol": [14.1, 15.1], "LDA": [19.0, 19.8]}, "reversed_state's_energy_meV_per_formula_unit": {"r²SCAN+rVV10": 0.2, "r²SCAN": 0.5, "PBEsol": 0.2, "LDA": -0.1}, "antipolar_shift_near_halfway_A": {"r²SCAN+rVV10": 0.4, "r²SCAN": 0.4, "PBEsol": 0.39, "LDA": 0.38}, "r²SCAN+rVV10": {"anions'_mean_travel_against_the_cations_A": 0.571, "effective_charge_of_an_anion_over_that_travel_e": -1.95, "images": {"charge_switched_uC_per_cm2": [0.0, 9.9, 20.7, 30.4, 38.4, 47.5, 53.2, 58.9, 68.7, 76.7, 86.0, 96.4, 106.5], "energy_meV_per_formula_unit": [0.0, 14.9, 46.8, 74.7, 66.6, 57.9, 68.7, 79.0, 71.6, 47.9, 15.3, 0.2], "largest_force_left_eV_per_A": 0.03}}, "top": {"r²SCAN+rVV10": {"a_b_c_A": [5.516, 5.011, 5.129], "volume_per_cation_site_A3": 35.44, "by_element": {"La": {"coordination": 6.5, "bond_A": 2.368, "bader_charge_e": 2.16}, "Hf": {"coordination": 5.8, "bond_A": 2.088, "bader_charge_e": 2.74}, "Ta": {"coordination": 5.7, "bond_A": 1.988, "bader_charge_e": 3.05}, "O": {"coordination": 2.9, "bond_A": 2.088, "bader_charge_e": -1.36}}, "mean_anion_shifts_from_fluorite_A": {"tetragonal_along_a": 0.476, "polar_along_c": -0.095, "antipolar_along_c": 0.311}}, "gap_eV": {"r²SCAN+rVV10": 4.59, "HSE06": 5.74}}}, "across the cation planes": {"motion": "The threefold oxygens go on through a plane of cations, by the Pbcm structure. That moves charge the opposite way to the other two routes.", "barrier_meV_per_formula_unit": {"r²SCAN+rVV10": 160.4, "r²SCAN": 173.6, "PBEsol": 160.8, "LDA": 156.6, "HSE06": 190.3}, "polarisation_uC_per_cm2": {"r²SCAN+rVV10": 68.0, "r²SCAN": 69.5, "PBEsol": 68.0, "LDA": 67.5}, "steepest_slope_as_a_field_there_and_back_MV_per_cm": {"r²SCAN+rVV10": [17.8, 18.5], "r²SCAN": [18.6, 19.3], "PBEsol": [18.6, 19.8], "LDA": [19.0, 20.4]}, "reversed_state's_energy_meV_per_formula_unit": {"r²SCAN+rVV10": 0.3, "r²SCAN": 0.5, "PBEsol": 0.2, "LDA": 0.0}, "r²SCAN+rVV10": {"anions'_mean_travel_against_the_cations_A": 0.695, "effective_charge_of_an_anion_over_that_travel_e": -2.04, "images": {"charge_switched_uC_per_cm2": [0.0, 7.6, 17.9, 32.0, 49.5, 69.6, 88.4, 104.3, 117.8, 128.3, 136.1], "energy_meV_per_formula_unit": [0.0, 9.7, 41.3, 92.8, 140.9, 160.2, 141.7, 94.5, 42.8, 10.2, 0.3], "largest_force_left_eV_per_A": 0.07}}, "top": {"r²SCAN+rVV10": {"a_b_c_A": [5.262, 4.98, 4.985], "volume_per_cation_site_A3": 32.65, "by_element": {"La": {"coordination": 6.9, "bond_A": 2.384, "bader_charge_e": 2.13}, "Hf": {"coordination": 6.2, "bond_A": 2.119, "bader_charge_e": 2.72}, "Ta": {"coordination": 5.8, "bond_A": 2.003, "bader_charge_e": 3.02}, "O": {"bond_A": 2.106, "bader_charge_e": -1.35}}, "mean_anion_shifts_from_fluorite_A": {"tetragonal_along_a": 0.374, "polar_along_c": 0.63, "antipolar_along_c": 0.628}}, "gap_eV": {"r²SCAN+rVV10": 4.24, "HSE06": 5.33}}}}, "easiest_uniform_route": {"r²SCAN+rVV10": "by the tetragonal structure or with the layers changing roles (within 2 meV)", "r²SCAN": "with the layers changing roles", "note": "r²SCAN+rVV10 counts the second band with the layers changing roles. The other methods have only the first bands."}, "lowest_free_path_found": {"search": "PET-MAD relaxed 14 paths, towards 3 reversed states. The one that was kept, by its r²SCAN+rVV10 top, began as the route across the cation planes, taken by single rows of oxygen. It has 7 high summits in PET-MAD, of which r²SCAN+rVV10 refined 1. No path began from the second, lower band with the layers changing roles, which might have led to a lower one.", "barrier_meV_per_formula_unit": {"r²SCAN+rVV10": 59.0, "PBEsol": 58.0, "LDA": 58.3}, "PET-MAD": {"deepest_well_on_the_way_under_both_polar_states_meV_per_formula_unit": 9}, "r²SCAN+rVV10": {"barrier_eV_per_cell": 1.89, "barrier_over_the_lowest_uniform_one": 0.77, "rows_of_oxygen_at_the_top": {"under a fifth of the way": 5, "on their way": 3, "over four fifths of the way": 0}}, "top": {"r²SCAN+rVV10": {"a_b_c_A": [5.236, 5.009, 5.064], "volume_per_cation_site_A3": 33.21, "by_element": {"La": {"coordination": 6.9, "bond_A": 2.363, "bader_charge_e": 2.15}, "Hf": {"coordination": 6.6, "bond_A": 2.13, "bader_charge_e": 2.73}, "Ta": {"coordination": 6.5, "bond_A": 2.043, "bader_charge_e": 3.03}, "O": {"coordination": 3.3, "bond_A": 2.125, "bader_charge_e": -1.36}}, "mean_anion_shifts_from_fluorite_A": {"tetragonal_along_a": 0.346, "polar_along_c": 0.455, "antipolar_along_c": 0.459}}, "gap_eV": {"r²SCAN+rVV10": 4.19, "HSE06": 5.33}}}, "changes": {"from": "HfO2, stress-free", "the barrier to uniform reversal by the tetragonal structure, in meV per formula unit": {"r²SCAN+rVV10": -9.1, "r²SCAN": -9.5, "PBEsol": -9.0, "LDA": -9.0, "HSE06": -9.0, "methods_agree_on_the_sign": "yes"}, "the barrier to uniform reversal with the layers changing roles, in meV per formula unit": {"r²SCAN+rVV10": -13.8, "r²SCAN": -12.7, "PBEsol": -13.3, "LDA": -14.0, "HSE06": -11.1, "methods_agree_on_the_sign": "yes"}, "the barrier to uniform reversal across the cation planes, in meV per formula unit": {"r²SCAN+rVV10": -7.3, "r²SCAN": -8.4, "PBEsol": -9.7, "LDA": -9.6, "HSE06": -9.8, "methods_agree_on_the_sign": "yes"}, "the barrier on the lowest free path found, in meV per formula unit": {"r²SCAN+rVV10": -1.9, "PBEsol": -2.0, "LDA": -1.4, "methods_agree_on_the_sign": "too close to tell"}, "the polarisation that reverses by the tetragonal structure, in μC/cm²": {"r²SCAN+rVV10": -0.7, "r²SCAN": -1.2, "PBEsol": -1.0, "LDA": -1.0, "methods_agree_on_the_sign": "yes"}, "the polarisation that reverses across the cation planes, in μC/cm²": {"r²SCAN+rVV10": -0.2, "r²SCAN": 0.2, "PBEsol": 0.3, "LDA": 0.1, "methods_agree_on_the_sign": "too close to tell"}}, "r²SCAN+rVV10_structure_at_the_top_by_the_tetragonal_structure": {"cell_A": [[10.439, 0.0, 0.0], [0.0, 10.135, 0.0], [0.0, 0.0, 10.131]], "fractional_positions": {"La": "0.0023 0.9989 0.0166", "Hf": "0.0043 0.0029 0.5156; 0.9944 0.2512 0.2657; 0.9985 0.2504 0.7621; 0.0018 0.5001 0.0130; 0.0035 0.5049 0.5148; 0.9915 0.7479 0.2654; 0.9996 0.7473 0.7636; 0.2483 0.0010 0.2645; 0.2474 0.0019 0.7606; 0.2565 0.2442 0.0079; 0.2546 0.2482 0.5125; 0.2464 0.5016 0.7634; 0.2598 0.7509 0.0159; 0.2541 0.7484 0.5124; 0.5036 0.0016 0.0144; 0.5034 0.9987 0.5135; 0.4997 0.2464 0.2651; 0.4988 0.2465 0.7634; 0.5046 0.5036 0.0111; 0.5035 0.4970 0.5140; 0.5029 0.7511 0.2614; 0.4956 0.7482 0.7613; 0.7443 0.0061 0.2631; 0.7461 0.9982 0.7650; 0.7531 0.2503 0.0128; 0.7575 0.2479 0.5178; 0.7426 0.5020 0.2639; 0.7452 0.5030 0.7625; 0.7546 0.7481 0.0106; 0.7550 0.7514 0.5141", "Ta": "0.2449 0.5006 0.2589", "O": "0.1523 0.1365 0.1499; 0.0992 0.1405 0.3958; 0.1520 0.1260 0.6365; 0.1185 0.1445 0.8823; 0.0899 0.3883 0.1581; 0.1644 0.3928 0.3962; 0.0971 0.3800 0.6441; 0.1596 0.3908 0.9051; 0.1580 0.6182 0.1410; 0.0990 0.6360 0.3922; 0.1496 0.6285 0.6407; 0.0993 0.6323 0.8938; 0.1147 0.8640 0.1657; 0.1629 0.8965 0.4155; 0.0927 0.8840 0.6559; 0.1635 0.8750 0.8947; 0.3977 0.1291 0.1392; 0.3526 0.1149 0.3938; 0.4005 0.1197 0.6413; 0.3566 0.1115 0.8926; 0.3359 0.3762 0.1544; 0.4090 0.3602 0.4038; 0.3451 0.3670 0.6524; 0.4085 0.3601 0.9059; 0.4011 0.6229 0.1429; 0.3411 0.6089 0.3874; 0.3994 0.6199 0.6381; 0.3521 0.6145 0.8926; 0.3547 0.8761 0.1478; 0.4078 0.8578 0.4031; 0.3457 0.8661 0.6506; 0.4094 0.8594 0.9042; 0.6438 0.1314 0.1404; 0.6009 0.1256 0.3900; 0.6498 0.1285 0.6409; 0.6012 0.1337 0.8931; 0.5883 0.3847 0.1516; 0.6581 0.3786 0.3995; 0.5957 0.3810 0.6500; 0.6561 0.3877 0.9012; 0.6494 0.6310 0.1412; 0.5956 0.6261 0.3909; 0.6496 0.6305 0.6409; 0.6016 0.6344 0.8918; 0.5984 0.8847 0.1521; 0.6556 0.8801 0.3994; 0.5948 0.8814 0.6515; 0.6525 0.8882 0.9048; 0.8827 0.1359 0.1507; 0.8497 0.1163 0.3965; 0.9025 0.1281 0.6384; 0.8468 0.1267 0.8821; 0.8409 0.3788 0.1464; 0.9092 0.3672 0.4043; 0.8463 0.3731 0.6514; 0.9104 0.3611 0.9042; 0.9019 0.6264 0.1374; 0.8480 0.6191 0.3904; 0.8994 0.6253 0.6393; 0.8495 0.6092 0.8945; 0.8439 0.8680 0.1536; 0.9095 0.8655 0.4016; 0.8446 0.8778 0.6401; 0.8883 0.8546 0.8854"}}, "run_times": ["tighter r²SCAN+rVV10 relaxations of the phases in our DFT code, 15 runs (96 atoms): 49 to 219 s each on 8 vCPUs (AMD EPYC, Intel Xeon).", "one route's r²SCAN+rVV10 relaxations and elastic bands in our DFT code, with starts and steps from PET-MAD, 5 runs (96 atoms): 621 to 2,944 s each on 8 vCPUs (AMD EPYC).", "a search for paths with PET-MAD, and its r²SCAN+rVV10 saddles in our DFT code, 2 runs (96 atoms): 1,746 to 1,820 s each on 16 vCPUs (AMD EPYC).", "r²SCAN+rVV10 single points in our DFT code, with a search for lower electronic states and Bader charges (96 atoms): 1,136 s on 16 vCPUs (AMD EPYC).", "the phases, bands and saddle relaxed again in r²SCAN, in our DFT code, with steps from PET-MAD (96 atoms): 2,730 s on 8 vCPUs (AMD EPYC).", "tighter r²SCAN relaxations of the phases in our DFT code (96 atoms): 876 s on 8 vCPUs (Intel Xeon).", "r²SCAN single points in our DFT code, with a search for lower electronic states (96 atoms): 670 s on 16 vCPUs (AMD EPYC).", "the phases, bands and saddle relaxed again in PBEsol, in our DFT code, with steps from PET-MAD (96 atoms): 2,173 s on 8 vCPUs (AMD EPYC).", "tighter PBEsol relaxations of the phases in our DFT code (96 atoms): 912 s on 8 vCPUs (Intel Xeon).", "PBEsol single points in our DFT code, with a search for lower electronic states (96 atoms): 202 s on 16 vCPUs (AMD EPYC).", "the phases, bands and saddle relaxed again in LDA, in our DFT code, with steps from PET-MAD (96 atoms): 2,616 s on 8 vCPUs (AMD EPYC).", "tighter LDA relaxations of the phases in our DFT code (96 atoms): 591 s on 8 vCPUs (Intel Xeon).", "LDA single points in our DFT code, with a search for lower electronic states (96 atoms): 136 s on 16 vCPUs (AMD EPYC).", "HSE06 single points in our DFT code, with a search for lower electronic states (96 atoms): 78 s on one H200.", "r²SCAN+rVV10 single points in our DFT code, with a search for lower electronic states and Berry phases (96 atoms): 1,674 s on 16 vCPUs (AMD EPYC).", "r²SCAN single points in our DFT code, with a search for lower electronic states and Berry phases (96 atoms): 1,127 s on 16 vCPUs (AMD EPYC).", "PBEsol single points in our DFT code, with a search for lower electronic states and Berry phases (96 atoms): 486 s on 16 vCPUs (AMD EPYC).", "LDA single points in our DFT code, with a search for lower electronic states and Berry phases (96 atoms): 583 s on 16 vCPUs (AMD EPYC).", "r²SCAN+rVV10 single points in our DFT code, with a search for lower electronic states, 3 runs (96 atoms): 158 to 239 s each on 16 vCPUs (AMD EPYC, Intel Xeon).", "HSE06 single points in our DFT code, with a search for lower electronic states (96 atoms): 87 s on one H100."]}